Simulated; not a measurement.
{"formula": "MgCd2S3", "space_group": "Imm2", "property": "point defect", "of": {"defect": "S on Cd's site"}, "method": {"name": "HSE06 supercell at one k-point, with the atoms held where r²SCAN left them after a search in PBEsol, and corrected for its size", "program": "VASP 6.6.1, with our DFT code for the band gap and the permittivities, and pydefect 0.10.1 for the correction", "known_error": "This sort of defect wasn't checked systematically, but donors' levels deeper than 0.1 eV were 0.3 eV from measured ones on average, and anion vacancies' 0.5 eV."}, "notes": ["Charges from +4 to −2 were calculated, in a supercell of 48 atoms whose images lie 10.1 Å apart. There, at one mean-value k-point, away from Γ, VASP relaxed 25 defect structures with PBEsol, and then, with r²SCAN, the best at each charge that the defect held. A relaxation stops, often at its first step in the second functional, once it is predicted to gain under 4 meV more in the first or 8 meV in the second, and that gain is counted. One that runs out of steps may have up to 50 meV left. The size correction (after Kumagai and Oba) uses a static permittivity of 7.9 to 8.0 by axis.", "VASP then ran HSE06 on six of the defect's structures and on the perfect cell, with the atoms held. Those are the states that were stable in r²SCAN or might become so, and the hybrid hasn't tested any other charge. The valence-band top is the perfect cell's highest level, moved by r²SCAN's step from its k-point to the true top, and the gap of 2.8 eV is HSE06's by our DFT code.", "Only the nearest neighbours are listed, so longer bonds may be left out.", "The remaining notes are on the crystal's structure and ground state.", "The gap in r²SCAN is typically 20 to 30% too narrow, by our tests."], "caution": "Some of these results are doubtful; see the notes after them.", "structure": {"cell": {"a": 4.107, "b": 12.308, "c": 5.796}, "sites": [["Mg", "2a", 0, 0, 0], ["Cd", "4d", 0, 0.3347, 0.0031], ["S", "2b", 0, 0.5, 0.2676], ["S", "4d", 0, 0.162, 0.2444]], "relaxed_in": "r²SCAN", "starting_structure": "a calculated one from the Alexandria database"}, "values": {"host_band_gap_eV": 2.78, "stable_charges": [2, 1, 0, -1, -2], "transition_levels": [{"charges": "+2/+1", "above_valence_band_eV": 0.2, "below_conduction_band_eV": 2.58}, {"charges": "+1/0", "above_valence_band_eV": 0.77, "below_conduction_band_eV": 2.01}, {"charges": "0/-1", "above_valence_band_eV": 2.04, "below_conduction_band_eV": 0.74}, {"charges": "-1/-2", "above_valence_band_eV": 2.3, "below_conduction_band_eV": 0.48}]}, "ground_state": {"method": "r²SCAN", "program": "our DFT code", "energy_above_hull_meV_per_atom": 12, "magnetic_order": "none"}, "notes_on_the_results": {"notes": ["As the Fermi level rises through the gap, the defect's charge goes from +2 to +1, then 0, then −1, then −2. (+2/+1) lies 0.20 eV above the valence-band top and 2.58 eV below the conduction-band bottom. (+1/0) lies 0.77 eV above the valence-band top and 2.01 eV below the conduction-band bottom. (0/−1) lies 2.04 eV above the valence-band top and 0.74 eV below the conduction-band bottom. (−1/−2) lies 2.30 eV above the valence-band top and 0.48 eV below the conduction-band bottom.", "Counting from the valence-band top, the study from r²SCAN's energies, in the same gap, has (+2/+1) at 0.26 eV; (+1/0) at 0.80 eV; (0/−1) at 1.93 eV; (−1/−2) at 2.31 eV.", "At a charge of +2, it has 4 S at 2.08 to 2.69 Å, where Cd had 4 S at 2.54 Å. At a charge of +1, with one unpaired electron and 84% of the atoms' spin on three S, it has 2 S at 2.12 Å, where Cd had 4 S at 2.54 Å (of which 2 S are now 2.95 Å away), and lies 0.5 Å off the site. At a charge of 0, it has 3 S at 2.21 to 2.74 Å, where Cd had 4 S at 2.54 Å (of which 1 S is now 3.39 Å away), and lies 0.9 Å off the site. At a charge of −1, with one unpaired electron and 60% of the atoms' spin on one S, it has 1 S at 2.10 Å, where Cd had 4 S at 2.54 Å (of which 3 S are now 2.92 to 3.59 Å away), and lies 1.3 Å off the site. At a charge of −2, it has 1 S at 2.14 Å and 1 Mg at 2.46 Å, where Cd had 4 S at 2.54 Å (of which 3 S are now 2.99 to 3.75 Å away), and lies 1.7 Å off the site, and one S atom has moved 0.9 Å away from the defect's site.", "That near the valence-band top, and at so high a charge, (+2/+1) may not lie in the gap at all, given the error of the correction for the cell's size.", "HSE06 often makes so wide a gap too narrow, by a few tenths of an eV or, in the widest, by over 2 eV, so levels may lie further from one edge or both than is given, and one just inside the true gap may be missed.", "Another form of this crystal is 5 meV per atom lower, so this one may be unstable to a distortion that this supercell can't hold."]}, "run_times": {"this_property": ["Our DFT code, r²SCAN single point (6 atoms, 64 k-points): 7 s on 4 vCPUs (AMD EPYC).", "Our DFT code, HSE06 single point (6 atoms, 72 k-points): 27 s on 16 vCPUs (AMD EPYC).", "Our DFT code, r²SCAN single point with band energies (6 atoms, 135 k-points, bands at 4 k-points): 7 s on 4 vCPUs (AMD EPYC).", "Our DFT code, r²SCAN DFPT Γ-point phonons, permittivity and Born charges with their ground state (6 atoms, 120 k-points, further k-points of its own for the field's response): 30 s on 16 vCPUs (AMD EPYC).", "pydefect, finite-size charge corrections, 31 runs: 2 to 3 s each on 4 vCPUs, summing to 71 s.", "Its runs, timed or not, include those on the perfect crystal, and the semilocal search for the defect's structures."]}}